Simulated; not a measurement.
{"formula": "V3AsO9", "space_group": "Cc", "property": "Bader charges", "method": {"name": "r²SCAN, with Bader's analysis of the density", "program": "our DFT code", "known_error": "In our tests on over 100 crystals, our DFT code's and VASP's mean charges of an element differed by 0.01 e in the median, and by about 0.3 e at most, in perchlorates, where our DFT code's match a calculation with all the electrons."}, "notes": ["Sites are numbered by element in the order of the structure's list, and are given only where an element's atoms differ by 0.05 e or more.", "A Bader charge is not an oxidation state: in a salt it's usually smaller, and in an alloy it also counts how the atoms share the space.", "Our own script averages the atoms' charges, and gives any maximum of the density on a bond between two like atoms of a non-metal or metalloid to those atoms.", "The remaining notes are on the crystal's structure and ground state.", "In our tests on thirteen oxides of pentavalent V, the gap in r²SCAN was from 13% narrower than the measured one to 30% wider, and more often wider."], "structure": {"cell": {"a": 14.827, "b": 7.37, "c": 10.462, "beta": 124.42}, "sites": [["V", "4a", 0, 0.0441, 0], ["V", "4a", 0.075, 0.4534, 0.9182], ["V", "4a", 0.365, 0.1642, 0.5755], ["As", "4a", 0.2106, 0.2474, 0.7049], ["O", "4a", 0.0429, 0.2301, 0.9417], ["O", "4a", 0.1142, 0.0678, 0.6536], ["O", "4a", 0.1077, 0.4102, 0.5754], ["O", "4a", 0.1779, 0.4449, 0.9091], ["O", "4a", 0.2447, 0.183, 0.5711], ["O", "4a", 0.3375, 0.045, 0.4313], ["O", "4a", 0.4296, 0.411, 0.8568], ["O", "4a", 0.4184, 0.3726, 0.5616], ["O", "4a", 0.4647, 0.0468, 0.7438]], "relaxed_in": "r²SCAN", "starting_structure": "a calculated one from the Alexandria database"}, "values": {"mean_charges_e": {"V": 2.29, "As": 1.94, "O": -0.98}, "charges_of_unlike_sites_e": {"O1": -1.05, "O2": -1.1, "O3": -1.1, "O4": -0.78, "O5": -1.11, "O6": -0.78, "O7": -0.8, "O8": -1.03, "O9": -1.04}, "mean_basin_volumes_Å3": {"V": 7.9, "As": 16.2, "O": 18.3}}, "ground_state": {"method": "r²SCAN", "program": "our DFT code", "energy_above_hull_meV_per_atom": 29, "magnetic_order": "none"}, "notes_on_the_results": {"notes": ["The basins leave out 13% of the cell, where the density is under 0.001 electrons per bohr³."]}, "run_times": {"this_property": ["Our DFT code, r²SCAN single point with Bader charges (26 atoms, 96 k-points): 25 s on 16 vCPUs (AMD EPYC)."]}}